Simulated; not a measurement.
{"formula": "Rb2AgGdCl6", "space_group": "Fm-3m", "property": "effective masses", "method": {"name": "r²SCAN+rVV10 without spin–orbit coupling or phonons, as the bare bands' conductivity masses, averaged over each edge's carriers at 300 K", "program": "The DFT code and BoltzTraP2 26.3.1"}, "notes": ["The distance to the next band is the least at one k-point, among the states within 0.1 eV of the edge.", "A density-of-states mass is that of one band with both spins which would hold as many carriers.", "Spin–orbit coupling on its heavy atoms can change the masses markedly.", "Spin–orbit coupling splits a degenerate valence top, and in our tests on nine cubic crystals made the holes' density-of-states mass 1.8 times lighter.", "The moments are held in their order, which a real crystal may have lost at 300 K. Another order, even of nearly the same energy, can halve or double a heavy mass.", "Values are capped at 50 mₑ. A heavier mass is only rough, and the interpolation's noise can make it far too light.", "The remaining notes are on the crystal's structure and ground state.", "The gap of a halide in r²SCAN+rVV10 is typically 25 to 35% too narrow, by our tests.", "r²SCAN+rVV10 can choose the wrong magnetic order, or give one to a crystal that really has none."], "caution": "Some of these results are doubtful; see the notes after them.", "structure": {"cell": {"a": 10.606}, "sites": [["Rb", "8c", 0.25, 0.25, 0.25], ["Ag", "4a", 0, 0, 0], ["Gd", "4b", 0.5, 0.5, 0.5], ["Cl", "24e", 0.2515, 0, 0]], "relaxed_in": "r²SCAN+rVV10", "starting_structure": "a calculated one from the Materials Project"}, "values": {"electron_mass_mₑ": "over 50", "electron_density_of_states_mass_mₑ": 25, "effective_density_of_conduction_states_at_300_K_per_cm3": 3.1e+21, "conduction_bottom_at": "Γ", "distance_to_the_next_conduction_band_of_its_spin_eV": 0.07, "distance_to_the_conduction_bottom_of_the_other_spin_eV": 0.92, "hole_mass_mₑ": 1.0, "hole_density_of_states_mass_mₑ": 5.8, "effective_density_of_valence_states_at_300_K_per_cm3": 3.5e+20, "valence_top_at": "L", "distance_to_the_next_valence_band_of_its_spin_eV": 0.0, "distance_to_the_valence_top_of_the_other_spin_eV": 0.05}, "ground_state": {"method": "r²SCAN+rVV10", "program": "dft", "energy_above_hull_meV_per_atom": 42, "magnetic_order": "ferromagnetic", "kind_of_order_is_decided_in_this_method": false}, "notes_on_the_results": {"notes": ["Electrons, whose edge lies at Γ: 760 mₑ in all directions. Their density-of-states mass, that of one band with both spins which would hold as many carriers as all their valleys do, is 24.8 mₑ. At the edge's own wavevector, the next band of its spin lies 0.08 eV higher. Among the states within 0.1 eV of the edge, that vertical distance falls to about 0.07 eV. The other spin's edge lies about 0.92 eV higher.", "Two bands of one spin meet at the valence top, to within 5 meV.", "HSE06 puts the conduction bottom in the other spin, so the electrons' masses may differ from these.", "The conduction bottom is probably gadolinium's empty 4f level, as it chiefly was in 161 of the 162 similar crystals with such heavy electrons whose edges we analysed. The electrons' masses then depend strongly on where that level falls, and in one repeat a second code's was nearly three times as heavy.", "The interpolation failed our checks on a uniform k-mesh of 216 points, so these masses are from one of 512, with any finer points near the band edges.", "The remaining notes are on the crystal's structure and ground state.", "The magnetic order is undecided, since the lowest states are too close to rank with confidence. The spins lie 7.5 Å or more apart and hardly couple, so they would be paramagnetic at all but the lowest temperatures."], "on_the_method": {"known_error": "We have no test on magnets or on bands as narrow as its electrons', whose masses depend strongly on the functional, and whose real carriers often hop as small polarons."}}, "run_times": {"this_property": ["r²SCAN+rVV10 single point with band energies, 12 runs (10 atoms, 128 k-points, spin-polarised): from 9 s (bands at 29 k-points) to 64 s (bands at 556 k-points) on 16 vCPUs (Intel Xeon), summing to 5.8 min.", "r²SCAN+rVV10 single point with band energies, 2 runs (10 atoms, 128 k-points, bands at 1 k-point, spin-polarised): 20 s each on 4 vCPUs (Intel Xeon).", "BoltzTraP2, band interpolation and Boltzmann transport, 2 runs (10 atoms, 11 bands): 13 s (402 irreducible k-points) and 42 s (914 irreducible k-points) on 4 vCPUs (Intel Xeon).", "Together these used 99 vCPU-minutes."]}}